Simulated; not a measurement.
{"formula": "Rb2InBr3", "space_group": "C2/c", "property": "band gap", "method": {"name": "HSE06, without phonons or spin–orbit coupling, but for the values that name the coupling", "program": "dft", "known_error": "In our tests on 31 oxides and halides of Zn, Cd, Ga, In, Ge, Sn or Sb, HSE06's gap was nearly always narrower than the measured one, by 0.55 eV on average."}, "notes": ["HSE06's band edges were sought on its k-mesh, at points where the ground state's bands lie at or near their edges, and where its own levels pointed to a narrower gap. So a place that symmetry doesn't fix is usually taken from those bands, and is only rough.", "Coordinates of k are in the reciprocal axes of the conventional cell."], "caution": "The crystal's structure or ground state is in some doubt; see the notes after the results.", "structure": {"cell": {"a": 14.949, "b": 6.824, "c": 9.426, "beta": 108.25}, "sites": [["Rb", "8f", 0.1639, 0.0054, 0.0827], ["In", "4e", 0, 0.4599, 0.25], ["Br", "4e", 0, 0.8873, 0.25], ["Br", "8f", 0.1631, 0.4949, 0.5813]], "relaxed_in": "r²SCAN+rVV10", "starting_structure": "a calculated one from the Alexandria database"}, "values": {"band_gap_eV": 3.7, "gap_type": "indirect", "valence_top_at": "near k = (0.25, 0.5, 0.25)", "conduction_bottom_at": "zone-boundary point k = (1, 0, 0)", "least_direct_gap_eV": 3.74, "least_direct_gap_at": "zone-boundary point k = (0.5, 0.5, 0)", "band_gap_with_spin_orbit_eV": 3.67}, "ground_state": {"method": "r²SCAN+rVV10", "program": "dft", "energy_above_hull_meV_per_atom": 32, "band_gap_eV": 3.22, "magnetic_order": "none"}, "notes_on_the_results": {"notes": ["The gap with spin–orbit coupling is HSE06's, less the 0.03 eV that the coupling takes from the gap in r²SCAN on this structure.", "The remaining notes are on the crystal's structure and ground state.", "The crystal's relaxation moved far from the starting structure."]}, "run_times": {"this_property": ["HSE06 single point with band energies (12 atoms, 15 k-points, bands at 4 k-points): 18 s on 16 vCPUs (Intel Xeon).", "r²SCAN single point, 2 runs (12 atoms): 18 s (30 k-points) and 34 s (96 k-points) on 4 vCPUs (Intel Xeon).", "r²SCAN single point with band energies, 2 runs (12 atoms, 30 k-points): 11 s (bands at 49 k-points) and 14 s (bands at 59 k-points) on 16 vCPUs (Intel Xeon).", "r²SCAN single point with band energies (12 atoms, 30 k-points, bands at 15 k-points): 29 s on 4 vCPUs (Intel Xeon).", "r²SCAN+SOC single point with band energies (12 atoms, 30 k-points, with a search for the band edges over many further k-points): 22 s on 16 vCPUs (Intel Xeon).", "Together these used 23 vCPU-minutes.", "Of these, the runs added for a study of the band edges with spin–orbit coupling (methods run: r²SCAN, r²SCAN+SOC) used 18 vCPU-minutes.", "A calculation may also rest on runs that weren't added for it."]}}